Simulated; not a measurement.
{"formula": "ZnSb", "space_group": "Pbca", "property": "the elastic constants, and the bulk, shear and Young's moduli, in HSE06", "method": {"name": "small strains in HSE06, starting from the crystal as relaxed in HSE06", "program": "dft", "run_in": "HSE06", "as_run": ["The DFT code strained the relaxed crystal in HSE06. Its stresses are corrected for a coarse k-mesh by runs of r²SCAN."], "in_general": "The crystal is relaxed in HSE06, with D3 dispersion if its ground state is in HSE06+D3 or has layers, chains or molecules, and strained slightly along each independent direction, in its magnetic order. Each cell's atoms are relaxed on a coarse k-mesh, and r²SCAN's change of stress on a fine one corrects for that, except in magnetic, correlated or nearly gapless insulators. The moduli are Hill's means at 0 K. The DFT code relaxes the crystal and each strained cell's atoms, and gives the stresses. Our own scripts combine them and fit the constants."}, "notes": ["The DFT code strained the relaxed crystal in HSE06. Its stresses are corrected for a coarse k-mesh by runs of r²SCAN."], "structure": {"cell": {"a": 6.214, "b": 7.783, "c": 8.169}, "sites": [["Zn", "8c", 0.0407, 0.1085, 0.1289], ["Sb", "8c", 0.1416, 0.5815, 0.892]], "relaxed_in": "HSE06", "starting_structure": "a measured one from the Crystallography Open Database"}, "values": {"bulk_modulus_in_HSE06_in_GPa": 54, "shear_modulus_in_HSE06_in_GPa": 34, "Young's_modulus_in_HSE06_in_GPa": 84}, "notes_on_the_results": {"notes": ["Elastic constants in GPa (atoms relaxed under strains of about 1%, x along a and y in the plane of a and b): C₁₁ = 96.4, C₁₂ = 32.1, C₁₃ = 30.9, C₂₂ = 107, C₂₃ = 28.2, C₃₃ = 96.2, C₄₄ = 22.5, C₅₅ = 45.9, C₆₆ = 36.6.", "A polycrystal, by Hill's mean: bulk modulus 53.5 GPa, shear modulus 34.0 GPa, Young's modulus 84.1 GPa, Poisson's ratio 0.24.", "Held at the hybrid's lattice and not its own, and with its atoms relaxed, r²SCAN gives a bulk modulus of 52.8 GPa and a shear modulus of 34.7 GPa."]}, "run_times": {"this_calculation": ["r²SCAN relaxation in a fixed cell for the elastic constants, 7 runs (16 atoms, 144 k-points): from 49 s to 2.2 min (both of those: 6 steps) on 16 vCPUs, summing to 9.7 min.", "HSE06 relaxation in a fixed cell for the elastic constants, 6 runs (16 atoms, 16 k-points): from 5.1 min (6 steps) to 8.9 min (5 steps) on 16 vCPUs, summing to 40 min.", "r²SCAN single point for the elastic constants, 6 runs (16 atoms, 16 k-points): 15 to 29 s each on 4 vCPUs (AMD EPYC), summing to 2.1 min.", "r²SCAN single point for the elastic constants, 6 runs (16 atoms, 144 k-points): 12 to 25 s each on 16 vCPUs, summing to 86 s.", "Together these used 14 vCPU-hours."]}}